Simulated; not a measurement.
{"formula": "Nb2O5", "space_group": "C2/c", "property": "pair of antisites", "of": {"defect": "Nb and O on each other's sites", "ends_as": "another defect, in which an exchanged atom lies far from the site that it was given", "charge": 0}, "method": {"name": "r²SCAN supercell, relaxed in a fixed cell", "program": "dft", "known_error": "It wasn't checked against measurement; in seven tests a larger cell changed it by up to 0.34 eV, and may change it by more where the two atoms aren't neighbours or leave their sites."}, "notes": ["Two nearby atoms of unlike elements, from among Nb and O, were exchanged in a supercell of 84 atoms that repeats every 10.4 Å, and all atoms were relaxed in the fixed cell.", "Only the neutral defect was calculated, though in a crystal with a gap a charged one may cost less.", "An element's sites are numbered in the order in which the structure lists them.", "The remaining notes are on the crystal's structure and ground state.", "In a wide-gap oxide of Ti, V, Nb, Ta, Mo or W, the gap in r²SCAN is typically 0 to 15% below the measured edge of absorption, by our tests."], "caution": "Some of these results are doubtful; see the notes after them.", "structure": {"cell": {"a": 12.795, "b": 4.893, "c": 5.578, "beta": 104.56}, "sites": [["Nb", "8f", 0.1403, 0.2423, 0.251], ["O", "4e", 0, 0.1057, 0.25], ["O", "8f", 0.1099, 0.4453, 0.9733], ["O", "8f", 0.2055, 0.07, 0.628]], "relaxed_in": "r²SCAN", "starting_structure": "a measured one from the Crystallography Open Database"}, "values": {"energy_to_exchange_two_nearby_atoms_eV": 10.72}, "ground_state": {"method": "r²SCAN", "program": "dft", "energy_above_hull_meV_per_atom": 0, "magnetic_order": "none"}, "notes_on_the_results": {"notes": ["The cheapest pair that stays exchanged is Nb–O1 (3.38 Å), whose exchange takes 10.72 eV.", "The exchanged O ends 1.6 Å and the exchanged Nb ends 1.9 Å from the site that it was given, so the energy is that of what the swap turns into, and not of a plain pair of antisites. The distances that shorten by 0.4 Å or more, to under 3.6 Å, are 1 Nb–O from 2.97 to 1.84 Å, 1 Nb–O from 3.15 to 1.97 Å, 1 Nb–O from 3.38 to 2.03 Å, 1 Nb–Nb from 4.05 to 2.90 Å, 1 Nb–O from 3.99 to 2.06 Å, 1 Nb–O from 3.15 to 2.10 Å and 16 more, which may include new bonds. Besides, 2 O and 1 Nb move by 1.0 to 1.9 Å.", "The crystal's gap in r²SCAN is 3.05 eV, and the swap leaves 2.0 electrons in it, about 1.9 eV above the valence band. Further filled levels lie up to about 0.1 eV above the valence band.", "A learned potential (PET-OMat) gave DFT its first guess, and looked for other minima only for other pairs. Nb–O1 (1.91 Å), Nb–O2 (1.80 Å), Nb–O3 (1.95 Å), Nb–O2 (2.07 Å), Nb–O3 (2.13 Å), Nb–O3 (2.22 Å), Nb–O2 (3.48 Å), Nb–O2 (3.83 Å), Nb–O3 (3.61 Å) and Nb–O2 (3.50 Å) don't count, since on relaxing one of the two atoms goes back to its own site, or to another site of its element, or a like atom takes the site that it left. Nb–O2 (3.64 Å), Nb–O3 (3.57 Å), Nb–O3 (3.87 Å) and Nb–O3 (3.88 Å) don't count, since in that potential one of the two atoms goes back to its own site. The relaxation kept any symmetry that the pair has, which may be all that stops its atoms from going back."]}, "run_times": {"this_property": ["The learned potential PET-OMat, relaxations of a supercell with an antisite pair, 2 runs (84 atoms): 91 s (6 defect positions) and 6.0 min (9 defect positions) on 16 vCPUs (AMD EPYC).", "r²SCAN relaxation in a fixed cell, 12 runs (84 atoms, 9 k-points): from 1.7 min (5 steps) to 42 min (43 steps) on 16 vCPUs, summing to 3.4 h.", "r²SCAN single point, 23 runs (84 atoms): from 32 s (16 k-points) to 6.7 min (9 k-points, spin-polarised) on 16 vCPUs, summing to 61 min.", "r²SCAN single point, 2 runs (14 atoms): 9 s (96 k-points) and 12 s (54 k-points) on 4 vCPUs (Intel Xeon).", "Together these used 72 vCPU-hours.", "Its runs, timed or not, include those on the perfect crystal."]}}